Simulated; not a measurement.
{"step": "Mo(NH)Br* → Mo(HBr)N*", "face": "β-Mo₂N(001)", "about": "Part of a network of reactions for the thermal atomic layer deposition of Mo2N on itself. The slab was cut from the crystal at rev-vdW-DF2's lattice (a = 4.244, c = 7.987 Å), and is 10.3 Å thick, with its lowest 67% of atoms held and Mo and N outermost. In rev-vdW-DF2 it had the lowest surface energy of 12 endings with the film's own formula, of 8 low-index faces that aren't polar, each in its smallest cell. In rev-vdW-DF2's tests of this slab with Cl, CO and an adatom, a finer k-mesh than the energies' moved an energy of adsorption by up to 0.03 eV (1.3%), a wider cell (where the site was the same) by 0.01 eV (0.4%), and more held layers by 0.01 eV (0.6%), where the percentages are of those energies' mean size. In rev-vdW-DF2 3.5% of the bulk crystal's phonon modes are imaginary, down to 125i cm⁻¹, so it may distort, though this slab didn't. By that functional's static energies this ending would take up more N wherever the film is stable, so a lone fragment here binds to a face that would probably be partly covered. Vibrations are taken on a rigid slab, so by the reduced mass the stretch of a bond to one of its N, other than H's, can be a quarter or more too low. The film is taken to be this form of the crystal, though it may grow in another, or be amorphous.", "method": "Plane-wave PAW DFT in our DFT code. rev-vdW-DF2 made the structures and vibrations, from starts that learned potentials proposed, and r²SCAN+rVV10, optB88-vdW and RPBE are single points on those structures. optB88-vdW is close kin to rev-vdW-DF2, so their agreement shows little, and RPBE has no dispersion, so it binds large fragments too weakly. A star marks what is adsorbed. Each fragment is alone in its cell on a clean face, where a film that grows is crowded and rough. Energies are electronic, with no zero-point energy unless they say so. The slab is Mo72N36, with its lowest 72 atoms held, in a cell of 1.08 nm² by 27.5 Å, with a dipole correction. Its k-mesh is 2×2 shifted for structures and 3×3 shifted for energies, which are extrapolated from a Gaussian smearing of 0.2 eV. Each energy had a search for lower electronic states. rev-vdW-DF2's also tested for a magnet, and the other methods have spin only where it found one. Wavenumbers are with the slab held still, so by the reduced mass the stretch of a bond to one of its atoms is too low, by up to about half where that atom is much the lighter. Reactants and products are each at their lowest found, and apart, from runs that aren't among those timed here. Atoms count as bonded within 1.22 times the sum of their covalent radii plus 0.1 Å, and hollows of different stacking aren't told apart.", "search": "The learned potential PET-MAD began 18 scans and 40 guesses with the bonds half made, and refined the lowest, which it also tried at 24 other places. Another learned potential climbed from 32 copies of the lowest tops. DFT tried 3 of the lowest paths, and a lower one may exist. Moves between sites and conformers are taken to be faster than the step. One calculator jumped between all these structures, which is the likely cause of any warning on its trajectory's energy.", "known_errors": ["Against 15 barriers of small molecules on Ru, Rh, Ir and NiAl, derived from measurements (three are those of functionals that match molecular beams, one of them RPBE), the mean absolute error was 0.41 eV (46% of the mean size) in rev-vdW-DF2, 0.50 (55%) in r²SCAN+rVV10, 0.35 (39%) in optB88-vdW and 0.16 (18%) in RPBE. On average rev-vdW-DF2 put the 7 from the gas 0.56 eV (77%) too low, the 5 splittings on the surface 0.29 eV (31%) too low and the 3 recombinations 0.28 eV (22%) too high. In rev-vdW-DF2, 29 differences between them of over 0.2 eV (0.87 on average) were 58% off, and 86% had the right sign. So rev-vdW-DF2 missed our pass mark (0.2 eV and 25%, with differences under 50% off and 85% right in sign). RPBE met it. Trends between faces are barely tested. No measured case had a halogen, a precursor or a large ligand, or was on Mo or a silicide.", "In all 26 whole reactions that were checked against tabulated enthalpies (of metal halides, carbonyls and RuO₄), all four methods put the way from the gaseous precursor to the film too far uphill, by a mean 1.6 to 1.9 eV a molecule (47% to 57% of the mean size). Their spread doesn't show this error, and how it's shared among the steps is unknown.", "A random 162 steps were searched again on PET-MAD alone, about three times as hard and from another seed. In rev-vdW-DF2 its top was over 0.1 eV lower (about 14% of a typical barrier) in 24, and that much higher in 11. Only 10 of the lower ones were converged saddles that lead to the products, and those were at most 0.5 eV lower.", "As a test of the program alone, VASP made r²SCAN+rVV10 single points on the same structures for 1099 steps of smaller fragments without spin. Its barriers differed from our DFT code's by a mean 0.004 eV (0.6% of their mean size), and by at most 0.03."], "outcome": "On the lowest proposed path DFT couldn't converge this step's saddle, so the barrier is only an estimate, which may be too high or too low. The top is no stationary point: DFT relaxed it with its reacting coordinates held where PET-MAD's path was highest, and with springs on any other bond within the adsorbate that was about to part. ", "reaction_energy_eV": {"rev-vdW-DF2": 2.38, "r²SCAN+rVV10": 2.54, "optB88-vdW": 2.39, "RPBE": 2.29, "range": "0.25 eV, 10% of their mean size (0.16 eV without RPBE)", "signs": "agree"}, "in_rev-vdW-DF2": {"apart": {"Mo(NH)Br*": "Mo to 4 Mo; Br to 1 Mo; N to 1 Mo", "Mo(HBr)N*": "Mo to 4 Mo; N to 2 Mo"}, "at_the_top": {"bonds_to_the_slab_Å": {"Mo1–Mo(s)": [2.65, 2.7, 2.77, 2.84], "N3–Mo(s)": [2.02]}, "own_bonds_Å": {"Mo1–Br2": 2.71, "Mo1–N3": 1.75, "Br2–H4": 1.44}, "bader_charge_e": -0.31, "bader_charges_e": {"Mo1": 0.63, "Br2": -0.11, "N3": -0.98, "H4": 0.15}, "work_function_eV": {"clean": 4.15, "with_it": 3.46}, "d_band_centre_of_the_bonded_atoms_when_clean_eV": -0.3, "largest_move_of_a_slab_atom_Å": 0.14, "wavenumbers_cm-1": "198i 48i 9 88 111 115 189 243 269 448 816 2418"}}, "run_times": ["a search for a fragment's poses with the learned potential PET-MAD (112 atoms): 797 s on 16 vCPUs (Intel Xeon).", "a search for a step's saddles with the learned potential PET-MAD (112 atoms): 2,780 s on 16 vCPUs (AMD EPYC).", "rev-vdW-DF2 search for a saddle and its ends in our DFT code, with the learned potential PET-MAD choosing the steps, 2 runs (112 atoms): 1,728 to 7,916 s each on 16 vCPUs (AMD EPYC).", "rev-vdW-DF2 relaxation of a slab in our DFT code (108 atoms): 56 s on 16 vCPUs (AMD EPYC).", "rev-vdW-DF2 single point on a slab in our DFT code, with a search for lower electronic states, 3 runs (108 to 112 atoms): 31 to 1,487 s each on 16 vCPUs (AMD EPYC, Intel Xeon).", "r²SCAN+rVV10 single point on a slab in our DFT code, with a search for lower electronic states, 2 runs (108 to 112 atoms): 227 to 244 s each on 16 vCPUs (AMD EPYC).", "optB88-vdW single point on a slab in our DFT code, with a search for lower electronic states, 2 runs (108 to 112 atoms): 95 to 140 s each on 16 vCPUs (AMD EPYC, Intel Xeon).", "RPBE single point on a slab in our DFT code, with a search for lower electronic states, 2 runs (108 to 112 atoms): 56 to 122 s each on 16 vCPUs (AMD EPYC, Intel Xeon).", "searches for saddles and their ends with a learned potential, and not DFT (112 atoms): 35 s on one shared H100.", "rev-vdW-DF2 force constants of an adsorbate by finite differences in our DFT code (112 atoms): 1,072 s on 16 vCPUs (Intel Xeon)."]}